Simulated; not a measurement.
{"formula": "In2BrCl", "space_group": "Amm2", "property": "spin–orbit splittings at the band edges", "method": {"name": "r²SCAN with spin–orbit coupling", "program": "dft", "known_error": "In our tests on 11 semiconductors with no atom heavier than tellurium, r²SCAN's split-off energies were typically 5% under the measured ones (in Carrier and Wei, arXiv:cond-mat/0403409), while its gaps are usually too narrow, and its spin splittings have had only one test against measurement (Sakano et al., arXiv:1205.3005)."}, "notes": ["The bands, and so the gap, were made self-consistent with spin–orbit coupling, with no atom moved.", "Coordinates of k are in the reciprocal axes of the conventional cell."], "caution": "The crystal's structure or ground state is in some doubt; see the notes after the results.", "structure": {"cell": {"a": 4.474, "b": 4.395, "c": 12.1}, "sites": [["In", "2a", 0, 0, 0], ["In", "2b", 0.5, 0, 0.212], ["Br", "2a", 0, 0, 0.7558], ["Cl", "2b", 0.5, 0, 0.4452]], "relaxed_in": "r²SCAN+rVV10", "starting_structure": "a calculated one from the Open Quantum Materials Database"}, "values": {"r²SCAN_gap_without_the_coupling_eV": 1.08, "r²SCAN_gap_with_the_coupling_eV": 1.03, "valence_top_at": "near k = (0, 0.53, 0)", "conduction_bottom_at": "near k = (0.33, 0, 1)", "valence_spin_splitting_meV": 50, "conduction_spin_splitting_meV": 5}, "ground_state": {"method": "r²SCAN+rVV10", "program": "dft", "energy_above_hull_meV_per_atom": 11, "magnetic_order": "none"}, "notes_on_the_results": {"notes": ["Without the coupling, neither edge is a threefold level that lies clear of the other bands, so no split-off energy is given.", "Spins at the valence edge: the band's two branches lie 50 meV apart, with their spins along [1 0 0]. The edge is a valley away from the k-points at which time reversal makes them meet, so it has no linear coefficient. Of such points the band comes nearest to the edge at the zone-boundary point k = (0, 0.5, 0.5), 113 meV lower, near which its branches part by 2αk, with α of 0.18 eV Å along [0 3 2], 0.06 along [1 0 0], and next to nothing at right angles to both.", "Spins at the conduction edge: the band's two branches lie 4.7 meV apart. The edge is a valley away from the k-points at which time reversal makes them meet, so it has no linear coefficient.", "The remaining notes are on the crystal's structure and ground state.", "At its size, the gap in r²SCAN+rVV10 is typically 20 to 40% too narrow, by our tests, and can be under half the real one."]}, "run_times": {"this_property": ["r²SCAN single point, 2 runs (4 atoms): 7 s (72 k-points) and 10 s (324 k-points) on 4 vCPUs (Intel Xeon).", "r²SCAN single point with band energies, 3 runs (4 atoms, 72 k-points): from 5 s (bands at 20 k-points) to 10 s (bands at 106 k-points) on 4 vCPUs (Intel Xeon), summing to 23 s.", "r²SCAN+SOC single point with band energies (4 atoms, 72 k-points, with a search for the band edges over many further k-points): 4 s on 16 vCPUs (AMD EPYC).", "Together these used 3.7 vCPU-minutes."]}}